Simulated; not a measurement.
{"formula": "Zr3TaZn8", "space_group": "R3m", "property": "plasma frequency and Fermi velocity", "method": {"name": "r²SCAN", "program": "The DFT code and BoltzTraP2 26.3.1", "known_error": "In our tests on 28 metals, its plasma frequencies missed the measured ones by 13% in the median and were mostly too high, most of all in the magnets Fe and FeSn, at 1.7 and 2.6 times the measured."}, "notes": ["BoltzTraP2 interpolated the bands from 484 irreducible k-points. The sums over the Fermi surface are at 300 K, without spin–orbit coupling. The plasma frequency is Drude's, unscreened. All electrons are taken to have one mean free path λ, which isn't calculated. Correlations that make electrons heavier are left out.", "These are the figures of the magnetic order that is given, and can change much with that order.", "The remaining notes are on the crystal's structure and ground state.", "r²SCAN can give a metal moments that are too large, or that the real one lacks, and can choose the wrong order."], "structure": {"cell": {"a": 5.153, "c": 25.091}, "sites": [["Zr", "3a", 0, 0, 0], ["Zr", "3a", 0, 0, 0.1256], ["Zr", "3a", 0, 0, 0.5021], ["Ta", "3a", 0, 0, 0.6236], ["Zn", "3a", 0, 0, 0.3127], ["Zn", "3a", 0, 0, 0.8128], ["Zn", "9b", 0.166, 0.834, 0.8981], ["Zn", "9b", 0.1683, 0.8317, 0.3942]], "relaxed_in": "r²SCAN", "starting_structure": "a calculated one, made by putting other elements into a structure from the Materials Project or the Crystallography Open Database and relaxing it with the learned potential PET-OMat"}, "values": {"plasma_frequency_eV": 3.06, "rms_fermi_velocity_1e5_m_per_s": 3.87, "resistivity_times_mean_free_path_1e-16_ohm_m2": 21.4, "lowest_plasma_frequency_eV": 2.14, "highest_plasma_frequency_eV": 3.43, "resistivity_times_mean_free_path_along_best_axis_1e-16_ohm_m2": 17.1, "resistivity_times_mean_free_path_along_worst_axis_1e-16_ohm_m2": 42.9}, "ground_state": {"method": "r²SCAN", "program": "dft", "energy_above_hull_meV_per_atom": 27, "magnetic_order": "antiferromagnetic"}, "notes_on_the_results": {"notes": ["The plasma frequency is 3.43 eV in the ab plane and 2.14 along c, with a root mean square of 3.06. On their own k-mesh, these sums have 0.38 states per eV and atom at the Fermi level.", "The resistivity times λ is 17.1 × 10⁻¹⁶ Ω m² in the ab plane and 42.9 along c, with a harmonic mean of 21.4."]}, "run_times": {"this_property": ["r²SCAN single point with band energies, 7 runs (24 atoms, 256 k-points, spin-polarised): from 62 s (bands at 30 k-points) to 6.1 min (bands at 484 k-points) on 16 vCPUs, summing to 24 min.", "BoltzTraP2, band interpolation and Boltzmann transport, 4 runs (24 atoms, 26 bands): from 4 s (30 irreducible k-points) to 10 s (484 irreducible k-points) on 4 vCPUs (AMD EPYC), summing to 26 s.", "Together these used 6.6 vCPU-hours."]}}